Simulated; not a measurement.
{"formula": "MgAu5Ge", "space_group": "P4/mmm", "property": "Mössbauer parameters", "of": {"nucleus": "197Au"}, "method": {"name": "r²SCAN", "program": "dft", "known_error": "Those of linear gold(I) were 11 to 38% too small, and those of square-planar gold(III) up to 1.9 mm/s off, most of all where the measured one is near zero."}, "notes": ["Spin–orbit coupling is left out, which can move the gradients at and beside Au. In our tests it moved some heavy elements' by next to nothing, and Bi's in Bi₂Se₃ by over half.", "Where the asymmetry is near 1, the signs and Vzz's axis say little."], "caution": "Some of these results are doubtful; see the notes after them.", "structure": {"cell": {"a": 4.224, "c": 7.177}, "sites": [["Mg", "1a", 0, 0, 0], ["Au", "1c", 0.5, 0.5, 0], ["Au", "4i", 0, 0.5, 0.2768], ["Ge", "1b", 0, 0, 0.5]], "relaxed_in": "r²SCAN", "starting_structure": "a calculated one from the Alexandria database"}, "values": {"sites": {"Au1": {"isomer_shift_mm_per_s": null, "quadrupole_splitting_mm_per_s": -0.84, "Vzz_1e21_V_per_m2": -7.93, "asymmetry": 0, "Vzz_axis": "along c"}, "Au2": {"isomer_shift_mm_per_s": null, "quadrupole_splitting_mm_per_s": 0.68, "Vzz_1e21_V_per_m2": 5.8, "asymmetry": 0.83, "Vzz_axis": "along c"}}}, "ground_state": {"method": "r²SCAN", "program": "dft", "energy_above_hull_meV_per_atom": 101, "magnetic_order": "none"}, "notes_on_the_results": {"notes": ["The parameters are for atoms at rest. Velocities are for the γ ray of 77.3 keV. The splitting has the sign of eQVzz, for the ground level's tabulated quadrupole moment Q of +547 mb (Stone, IAEA, INDC(NDS)-0833, 2021). A site's number counts its element's sites in the structure's order.", "At Au1 the isomer shift comes out as +0.27 mm/s.", "At Au1, a coarser mesh of k-points changes the quadrupole splitting by 0.06 mm/s.", "At Au2 the isomer shift comes out as +1.44 mm/s.", "At Au2, a coarser mesh of k-points changes the quadrupole splitting by 0.06 mm/s.", "By Löwdin's projections in the DFT code, Au1's d orbitals hold 9.79 electrons, and dxy + dx²−y² − (dxz + dyz)/2 − dz² is +0.01, with z along the axis of Vzz; Au2's d orbitals hold 9.73 electrons, and dxy + dx²−y² − (dxz + dyz)/2 − dz² is +0.01, with z along the axis of Vzz. These counts move charge from anions to cations, so they compare only between sites with like neighbours, and to about 0.03 electron. A positive imbalance makes Vzz more positive, but uneven p orbitals, which aren't counted, often outweigh it.", "The isomer shift is against a source in Pt, from the density at the nucleus by a straight line that is fitted to the measured shifts of 12 sites. It misses those by nearly a fifth of their range, so the shift isn't given as a value."]}, "run_times": {"this_property": ["r²SCAN single point with electric field gradients (7 atoms, 3,072 k-points): 1.8 min on 4 vCPUs (Intel Xeon).", "r²SCAN single point with electric field gradients on a coarser k-mesh as a check (7 atoms, 1,440 k-points): 42 s on 4 vCPUs (Intel Xeon).", "r²SCAN single point (7 atoms, 720 k-points): 29 s on 4 vCPUs (Intel Xeon).", "Together these used 12 vCPU-minutes."]}}